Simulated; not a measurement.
{"material": "amorphous SiO₂/largely crystalline HfO₂ with an oxide layer of Ta, at 3.6×10¹⁴ cations/cm²", "family": "thinner and thicker dipole layers between amorphous silica and largely crystalline hafnia", "design": {"dopant": "Ta", "codopant": null, "share": 50, "cations": 4}, "added_cations_1e14_per_cm2": {"Ta": 3.63}, "method": "Learned potentials made this structure. NEP89 quenched the two films, and PET-MAD relaxed them, and then, with every mass set to 25 u, melted the middle of the stack at 5000 K, held it at 3200 K for 4.5 ps, cooled it to 1400 K in 9 ps and then to 100 K, and relaxed it. r²SCAN at 500 eV (PAW, Γ point, dipole correction) then relaxed it for up to 12 steps, towards 0.12 eV/Å. Atoms tagged 0 stayed where the potentials put them, and those tagged 2 moved as one body. The undoped stacks' and crystalline oxides' values were calculated beforehand in the DFT code, with the same PAW files. A threshold shift is the vacuum step of a blank, which is the same stack with a layer of HfO₂, less this stack's. The blank's layer has as many cations as this one. What HSE06 adds to the blank is taken from a blank with eight. No cell was tested for whether bonds still join the silica to the hafnia.", "check_against_measurements": "At this dose the method failed its check. With La, Al and Y, mean shifts from the blank were 0.165 V off, where predicting no shift gives 0.166, though the three came out in the measured order. From the stack with no layer, which wasn't the check's zero, they were 0.05 V off. The measured values were interpolated or scaled from other doses, and the other elements and quantities are unchecked at this one. Measured with Ta alone, in other stacks: about +0.1 V from a cap of unknown dose (Sato et al., VLSI Symposium 2008).", "limits": "There is no silicon channel, gate metal or fixed charge, and the layer was put at the interface by hand. The potentials have no explicit long-range electrostatics. PET-MAD's energies favour large dipoles more than r²SCAN's do, so it probably exaggerates differences between layers. The slab's free faces can set its gap. The melt's height is fixed by an assumed volume for each oxide, which the added thickness mostly repeats.", "note": "This is one small glass. Its step scatters from glass to glass by 0.6 to 1.2 V, depending on the layer, so only the mean of many is a prediction. A state's shares are as the DFT code divides it among the atoms, and another division would give other shares.", "zero_of_the_shifts": "The blank only adds HfO₂ to HfO₂, which should shift nothing, yet its vacuum step lies 0.21 ± 0.05 V from that of the stack with no layer, for an unknown cause. So the zero of these shifts is unsure by about that much, and those from the blank were mostly more negative than the measured ones.", "threshold_shift_of_all_cells_V": {"mean": -0.264, "standard_error": 0.068, "cells": 128, "mean_from_the_stack_with_no_layer": -0.051}, "r2SCAN": {"vacuum_step_hafnia_less_silica_eV": -2.484, "slab_gap_eV": 3.23, "highest_filled_state_shares": {"O": 0.94, "Si": 0.06, "Hf": 0.0, "Ta": 0.0}, "lowest_empty_state_shares": {"O": 0.4, "Si": 0.0, "Hf": 0.6, "Ta": 0.0}, "threshold_shift_V": 0.564, "largest_force_left_eV_per_angstrom": 0.083, "dopants": {"Ta": {"effective_coordination_number": 4.5, "oxygen_bond_angstrom": 1.897, "share_of_its_oxygens_on_Si": 0.35, "share_of_its_oxygens_on_Hf": 0.53}}, "Si_O_Si_bridges": 45, "oxygens_on_one_Si": 7, "O_O_bonds": 0}, "structure_from_the_learned_potentials": {"cell_angstrom": [10.5, 10.5, 28.0], "elements": "O O O O O O O O Si O Si O O O Si O Si O O Si O Si O O Si Si Si O O O Si O O O Si O Si O O O Si O O O O O O O O Si Si Si Si O Si O O O O Si O O Si O Si O Si O O O Si Si Hf O O Hf Hf O O O O Hf O O O O O Hf O Hf O O O O Hf O O Hf O Hf O Hf O O O O O O Hf O O O O Hf Hf Hf O Hf O O Hf O O O Hf O Hf O O O Hf Hf O O Hf O Hf O O O Hf O Hf O O Ta O O O O Ta O O Ta O O Ta O", "tags": "00101010110110110010100000011110010101010110100010100010111100111010101121212222121221211112112121121212221122221211212211212212212211211112121111111111111111", "positions_angstrom": [[5.346, 7.885, 5.495], [6.791, 5.822, 5.896], [10.397, 1.9, 11.811], [0.037, 2.566, 6.711], [8.141, 8.415, 12.069], [3.437, 4.273, 8.13], [0.041, 6.91, 11.542], [1.665, 0.792, 5.743], [4.114, 9.316, 11.169], [7.299, 2.222, 10.25], [1.586, 2.216, 6.505], [7.355, 4.784, 10.008], [1.038, 0.002, 10.532], [2.336, 8.826, 7.241], [8.029, 0.996, 9.453], [1.936, 5.24, 10.825], [7.77, 0.373, 6.344], [4.191, 5.452, 5.872], [6.245, 3.745, 12.281], [1.474, 7.513, 7.718], [4.844, 1.658, 12.783], [8.383, 5.905, 6.165], [7.542, 0.557, 7.939], [5.347, 9.317, 7.692], [9.937, 8.491, 5.955], [5.214, 8.133, 8.806], [2.143, 9.734, 5.88], [0.698, 4.293, 12.874], [5.59, 9.034, 11.847], [4.016, 8.363, 9.832], [0.438, 1.52, 10.316], [5.153, 6.782, 7.891], [8.458, 3.424, 8.03], [3.11, 3.298, 12.295], [2.932, 2.97, 8.945], [4.038, 0.353, 10.786], [5.375, 6.476, 6.294], [7.686, 10.263, 10.438], [8.534, 5.994, 7.79], [2.782, 8.922, 12.025], [9.028, 3.075, 6.532], [8.753, 3.8, 11.915], [5.134, 3.688, 14.747], [8.937, 9.77, 6.045], [9.988, 5.132, 9.634], [9.098, 7.178, 5.418], [3.725, 9.862, 5.439], [1.899, 6.135, 6.938], [9.627, 1.296, 9.371], [8.52, 4.809, 8.901], [6.986, 8.941, 11.011], [2.922, 4.879, 6.699], [5.168, 9.394, 6.063], [10.449, 7.977, 7.41], [10.033, 3.201, 12.662], [0.84, 8.941, 5.176], [6.596, 8.045, 9.701], [1.42, 2.744, 9.858], [0.371, 9.335, 12.852], [2.194, 4.567, 12.282], [6.382, 10.398, 5.63], [2.355, 1.893, 7.892], [1.614, 10.091, 12.023], [3.942, 2.605, 10.123], [7.359, 3.585, 11.129], [8.192, 1.866, 5.836], [3.62, 1.774, 11.666], [2.261, 3.598, 5.907], [1.372, 7.143, 9.279], [8.988, 4.465, 5.681], [0.67, 6.064, 10.262], [5.698, 2.795, 13.503], [3.931, 2.455, 22.399], [9.219, 4.297, 19.102], [2.642, 4.208, 22.769], [5.575, 7.92, 16.945], [1.266, 4.207, 21.299], [0.144, 9.457, 21.002], [7.924, 5.95, 20.808], [7.918, 9.452, 20.808], [3.992, 4.239, 18.578], [3.928, 9.455, 22.4], [7.188, 7.425, 15.641], [5.397, 5.956, 21.001], [5.082, 7.705, 22.82], [6.717, 4.1, 19.135], [2.67, 9.455, 20.816], [5.257, 4.03, 16.716], [9.901, 7.559, 14.983], [0.157, 4.285, 17.741], [6.799, 2.296, 17.001], [7.888, 7.704, 22.76], [6.724, 0.808, 19.178], [1.963, 7.604, 15.419], [1.265, 7.708, 21.301], [9.219, 0.673, 15.891], [2.637, 0.705, 22.77], [2.763, 9.455, 18.601], [1.601, 7.762, 19.098], [3.934, 5.955, 22.397], [9.238, 0.767, 18.751], [6.517, 4.207, 21.294], [1.332, 2.544, 17.267], [10.328, 7.708, 22.824], [5.084, 4.206, 22.821], [2.64, 7.708, 22.772], [1.517, 4.182, 19.223], [3.652, 5.361, 16.32], [9.176, 9.455, 22.392], [2.674, 5.959, 20.815], [0.146, 2.458, 21.003], [5.392, 9.457, 21.004], [4.2, 9.618, 17.078], [9.178, 2.456, 22.392], [5.356, 0.699, 17.597], [0.177, 0.834, 17.365], [5.08, 0.706, 22.823], [2.885, 2.467, 18.673], [7.887, 0.708, 22.757], [10.327, 0.706, 22.821], [0.408, 7.724, 16.802], [3.993, 0.708, 19.057], [7.89, 4.209, 22.769], [9.464, 8.542, 17.907], [6.51, 0.707, 21.291], [7.92, 2.464, 20.808], [8.034, 9.528, 18.712], [0.149, 5.958, 21.008], [10.331, 4.205, 22.823], [1.49, 0.692, 19.107], [1.263, 0.707, 21.299], [9.178, 5.954, 22.394], [6.18, 5.834, 17.341], [9.261, 5.933, 17.077], [6.512, 7.707, 21.291], [4.087, 7.51, 18.373], [2.88, 5.954, 18.657], [6.975, 7.7, 19.08], [1.283, 9.624, 17.085], [2.672, 2.453, 20.817], [7.744, 5.806, 18.658], [5.394, 2.457, 21.003], [8.029, 2.522, 18.723], [9.346, 2.836, 17.101], [6.95, 1.925, 14.19], [8.344, 6.116, 15.246], [4.188, 2.266, 17.036], [8.649, 6.175, 13.407], [9.651, 2.799, 14.192], [2.868, 5.714, 13.255], [8.331, 2.281, 15.402], [1.291, 5.919, 17.319], [2.324, 0.968, 12.495], [9.685, 7.801, 12.911], [7.737, 4.326, 15.496], [6.719, 9.625, 17.192], [3.301, 6.525, 14.895], [4.74, 7.634, 15.117]]}, "structure_after_r2SCAN": {"cell_angstrom": [10.5, 10.5, 28.0], "elements": "O O O O O O O O Si O Si O O O Si O Si O O Si O Si O O Si Si Si O O O Si O O O Si O Si O O O Si O O O O O O O O Si Si Si Si O Si O O O O Si O O Si O Si O Si O O O Si Si Hf O O Hf Hf O O O O Hf O O O O O Hf O Hf O O O O Hf O O Hf O Hf O Hf O O O O O O Hf O O O O Hf Hf Hf O Hf O O Hf O O O Hf O Hf O O O Hf Hf O O Hf O Hf O O O Hf O Hf O O Ta O O O O Ta O O Ta O O Ta O", "tags": "00101010110110110010100000011110010101010110100010100010111100111010101121212222121221211112112121121212221122221211212211212212212211211112121111111111111111", "positions_angstrom": [[5.346, 7.885, 5.495], [6.791, 5.822, 5.896], [10.36, 1.882, 11.777], [0.037, 2.566, 6.711], [8.133, 8.428, 12.004], [3.437, 4.273, 8.13], [0.089, 6.9, 11.495], [1.665, 0.792, 5.743], [4.09, 9.308, 11.141], [7.238, 2.26, 10.169], [1.586, 2.216, 6.505], [7.331, 4.838, 9.974], [1.021, -0.018, 10.494], [2.336, 8.826, 7.241], [8.005, 1.02, 9.433], [1.963, 5.2, 10.704], [7.77, 0.373, 6.344], [4.191, 5.452, 5.872], [6.106, 3.814, 12.127], [1.474, 7.513, 7.718], [4.803, 1.644, 12.724], [8.383, 5.905, 6.165], [7.542, 0.557, 7.939], [5.347, 9.317, 7.692], [9.937, 8.491, 5.955], [5.214, 8.133, 8.806], [2.143, 9.734, 5.88], [0.635, 4.323, 12.711], [5.569, 9.074, 11.825], [4.006, 8.338, 9.826], [0.42, 1.5, 10.286], [5.153, 6.782, 7.891], [8.458, 3.424, 8.03], [3.05, 3.263, 12.273], [2.932, 2.97, 8.945], [3.958, 0.334, 10.734], [5.375, 6.476, 6.294], [7.645, 10.326, 10.458], [8.534, 5.994, 7.79], [2.769, 8.908, 12.019], [9.028, 3.075, 6.532], [8.648, 3.758, 11.897], [5.104, 3.733, 14.609], [8.937, 9.77, 6.045], [9.989, 5.109, 9.633], [9.098, 7.178, 5.418], [3.725, 9.862, 5.439], [1.899, 6.135, 6.938], [9.605, 1.301, 9.354], [8.52, 4.809, 8.901], [6.963, 8.982, 10.986], [2.922, 4.879, 6.699], [5.168, 9.394, 6.063], [10.449, 7.977, 7.41], [9.984, 3.209, 12.573], [0.84, 8.941, 5.176], [6.6, 8.073, 9.688], [1.422, 2.716, 9.866], [0.346, 9.346, 12.811], [2.156, 4.537, 12.166], [6.382, 10.398, 5.63], [2.355, 1.893, 7.892], [1.594, 10.074, 11.983], [3.943, 2.604, 10.118], [7.283, 3.614, 11.05], [8.192, 1.866, 5.836], [3.57, 1.749, 11.619], [2.261, 3.598, 5.907], [1.374, 7.161, 9.275], [8.988, 4.465, 5.681], [0.683, 6.048, 10.21], [5.636, 2.845, 13.349], [3.845, 2.454, 22.116], [9.137, 4.273, 18.858], [2.556, 4.207, 22.486], [5.528, 7.939, 16.682], [1.18, 4.206, 21.016], [0.058, 9.456, 20.72], [7.838, 5.949, 20.526], [7.832, 9.451, 20.525], [3.927, 4.227, 18.378], [3.842, 9.454, 22.117], [7.157, 7.448, 15.433], [5.311, 5.955, 20.718], [4.996, 7.704, 22.537], [6.622, 4.082, 18.82], [2.584, 9.454, 20.534], [5.246, 4.045, 16.569], [9.888, 7.505, 14.834], [0.08, 4.266, 17.492], [6.746, 2.26, 16.74], [7.802, 7.703, 22.478], [6.629, 0.802, 18.905], [1.961, 7.645, 15.274], [1.179, 7.707, 21.018], [9.128, 0.628, 15.664], [2.551, 0.704, 22.488], [2.726, 9.442, 18.313], [1.484, 7.738, 18.756], [3.848, 5.954, 22.114], [9.161, 0.767, 18.528], [6.431, 4.206, 21.011], [1.267, 2.521, 17.011], [10.242, 7.707, 22.541], [4.998, 4.205, 22.539], [2.554, 7.707, 22.489], [1.441, 4.184, 18.952], [3.65, 5.444, 16.19], [9.09, 9.454, 22.109], [2.588, 5.958, 20.533], [0.06, 2.457, 20.72], [5.306, 9.456, 20.721], [4.142, 9.612, 16.796], [9.092, 2.455, 22.11], [5.274, 0.697, 17.311], [0.106, 0.807, 17.129], [4.994, 0.706, 22.541], [2.8, 2.453, 18.398], [7.801, 0.707, 22.474], [10.241, 0.705, 22.538], [0.41, 7.721, 16.65], [3.908, 0.686, 18.777], [7.804, 4.208, 22.487], [9.433, 8.661, 17.607], [6.424, 0.706, 21.009], [7.834, 2.463, 20.526], [7.96, 9.544, 18.428], [0.063, 5.957, 20.725], [10.245, 4.204, 22.54], [1.406, 0.699, 18.859], [1.177, 0.706, 21.016], [9.092, 5.953, 22.112], [6.109, 5.882, 17.123], [9.221, 5.987, 16.932], [6.426, 7.706, 21.008], [4.003, 7.552, 18.156], [2.832, 5.935, 18.338], [6.933, 7.714, 18.805], [1.273, 9.648, 16.835], [2.586, 2.452, 20.534], [7.682, 5.802, 18.403], [5.308, 2.456, 20.72], [7.962, 2.5, 18.464], [9.306, 2.772, 16.904], [6.957, 2.014, 13.933], [8.307, 6.12, 15.076], [4.135, 2.295, 16.813], [8.615, 6.155, 13.254], [9.69, 2.858, 14.134], [2.81, 5.704, 13.121], [8.285, 2.256, 15.205], [1.246, 5.846, 17.008], [2.287, 0.949, 12.475], [9.682, 7.806, 12.809], [7.712, 4.33, 15.408], [6.657, 9.644, 16.906], [3.275, 6.552, 14.715], [4.72, 7.658, 14.847]]}, "run_times": ["melt and quench of 2 cells with the learned potential PET-MAD, 64 runs (158 atoms): 1,997 to 5,531 s each on 4 vCPUs (AMD EPYC, Intel Xeon).", "r²SCAN relaxation, 128 runs (158 atoms): 118 to 1,079 s each on 16 vCPUs (AMD EPYC, Intel Xeon).", "HSE06 single point, 4 runs (158 atoms): 459 to 984 s each on 16 vCPUs (AMD EPYC, Intel Xeon)."]}